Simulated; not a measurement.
{"formula": "La3Al11", "space_group": "Immm", "property": "orbital make-up of the electronic states", "method": {"name": "r²SCAN, with Löwdin's projections of the states", "program": "our DFT code", "known_error": "In our tests on 61 crystals, our DFT code and VASP agreed within 0.05 eV on a centre and 1 point on a share nine times in ten, but another choice of orbitals often changes a share by 10 to 60% of itself, and typically moves a centre by 0.1 eV, or by 0.3 for an early metal's d and 0.7 for a metal's p."}, "notes": ["Our DFT code projects the states on free atoms' orbitals, made orthogonal by Löwdin's method, and our own script averages over energy, so counts and shares are approximate.", "A shell's centre is the mean energy of the middle 80% of its filled states, over all its element's atoms, and its marks are the means around their 10% and 90% points. Its count includes its share of the bonds, so a formally empty shell has one too.", "Energies are from the Fermi level, and states are counted down to −12 eV, or −17 for La 5d and Al 3p. A shell may have gaps between its marks, so its centre is a mean and needn't be a level. Weight in a distant band can pull a mark far out, and the centre too.", "Densities of states are of both spins, and are converged to about 5%, except beside narrow peaks and in dips. Those at the Fermi level are averaged over about 0.1 eV, so beside a steep edge they take in its tail.", "The rest of the states lies in shells that aren't named, such as most elements' outer s, or in no orbital, as between the atoms. Most metals' empty p shells aren't projected on, so their neighbours' counts and shares take in part of that weight.", "The d shell of La is wide enough to take in part of the neighbours' states, so its weight in the filled states and at the Fermi level can be too high.", "The f shell of La is empty in the free atom, so its count is mixed in from other states, and its weight in the filled states and at the Fermi level depends much on the projection."], "values": {"filled_shells": {"La 5d": {"electrons_per_atom": 2.5, "centre_eV": -2.4, "lower_mark_eV": -6.2, "upper_mark_eV": -0.6}, "La 4f": {"electrons_per_atom": 0.2, "centre_eV": -1.58, "lower_mark_eV": -4.4, "upper_mark_eV": -0.2}, "Al 3p": {"electrons_per_atom": 2.0, "centre_eV": -3.3, "lower_mark_eV": -7.2, "upper_mark_eV": -1.0}}, "states_at_the_fermi_level_per_eV_per_atom": 0.25, "mean_states_per_eV_per_atom_in_ranges_from_the_fermi_level": {"−1.5 to 0 eV": 0.38, "−0.3 to 0 eV": 0.28, "0 to 0.3 eV": 0.36, "0 to 1.5 eV": 0.59}, "shares_at_the_fermi_level_percent": {"Al 3p": 47, "La 5d": 26, "La 4f": 7, "the rest": 20}, "states_at_the_fermi_level_per_eV_per_atom_of_its_element": {"La 5d": 0.31, "La 4f": 0.088, "Al 3p": 0.15}}, "structure": {"cell": {"a": 4.435, "b": 10.065, "c": 13.167}, "sites": [["La", "2a", 0, 0, 0], ["La", "4i", 0, 0, 0.3166], ["Al", "2d", 0.5, 0, 0.5], ["Al", "4h", 0, 0.2164, 0.5], ["Al", "8l", 0, 0.2742, 0.1358], ["Al", "8l", 0, 0.3663, 0.3338]], "relaxed_in": "r²SCAN", "starting_structure": "a calculated one from the Materials Project"}, "ground_state": {"method": "r²SCAN", "program": "our DFT code", "energy_above_hull_meV_per_atom": 0, "magnetic_order": "none"}, "notes_on_the_results": {"notes": ["Within 1.5 eV of the Fermi level the density of states, per eV and atom and averaged over about 0.1 eV, is highest (0.76) at the upper end of that range. Within 1.5 eV of the Fermi level it is lowest (0.25) at the Fermi level."]}, "run_times": {"this_property": ["Our DFT code, r²SCAN single point with density of states (14 atoms, 9×9×9 k-mesh, 16×16×16 k-mesh for the density of states): 79 s on 16 vCPUs (Intel Xeon)."]}}